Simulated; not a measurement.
{"property": "XPS core-level shifts at a defect", "host": "wurtzite ZnO", "formula": "ZnO", "space_group": "P6_3mc", "defect": "an interstitial Li", "symbol": "Li_i(+1)", "charge": 1, "series": ["Core-level shifts of Li in wurtzite ZnO", "Core-level shifts of the host's atoms around an interstitial guest in wurtzite ZnO"], "method": "Every value is calculated by DFT, and not measured, in the plane-wave PAW program VASP 6.6.1. The cell has 140 sites, on a lattice from r²SCAN in our DFT code, with one mean-value k-point, a cutoff of 410 eV, a finer grid for the density than usual and the PAW files Li_GW, O and Zn. The start is the lowest state of this charge in an earlier search of many sites, shapes and spins, in r²SCAN and HSE06. Its relaxation is in the meta-GGA r²SCAN, as a closed shell. That state's bonds, charges and core levels are used to choose at most three atoms, within 5.5 Å of the defect. On that structure, r²SCAN, the screened hybrid HSE06 and the GGA PBEsol give each one's binding energy as the difference of two total energies (ΔSCF), without and with a whole core hole. Its electron leaves the cell, the valence electrons relax, and the atoms and the other core electrons are held. The hole has no spin, and there is no spin–orbit coupling. Such an energy holds a constant of the PAW file, so only its shift is given, from a reference in the same supercell. Our own code aligns each cell with the perfect one by its far atoms' core levels, and takes out the potential of a charged defect's images, as Kumagai and Oba's point charges (Phys. Rev. B 89, 195205) in the crystal's calculated static permittivity. Bader charges are from critic2, with the smooth valence density summed in the whole density's basins, so they can differ from all-electron ones. The warm-ups start from neutral atoms' density, which in a charged cell draws a harmless warning from VASP's mixer (BRMIX).", "definitions": "A positive shift is to a higher binding energy. It's that between two peaks of one sample, with one Fermi level, in the limit of few defects. A defect that moves the Fermi level also moves all the peaks together, which isn't counted. A charged defect's own potential is counted, with no screening by free carriers or by a nearby defect of the other sign. The initial-state part is from the Kohn–Sham core level in the ground state, and the screening part is the rest, which is negative where the electrons screen the hole better than at the reference. The final state is the one that an SCF with a closed shell reached, and there are no satellites, widths or intensities. Few atoms lie beside a dilute defect, so a shift doesn't show that its peak could be seen. A small v is a vacancy.", "lab_check": "This method missed its lab check, whose mark was a mean miss of 25%. On 36 shifts of a host's atom with one or two known bonds changed, r²SCAN's mean miss was 0.63 eV, or 56% of the measured shifts' mean size (59% in HSE06 and 52% in PBEsol). Of the 34 that were measured at 0.3 eV or more, it gave 33 the right sign and 1 almost no shift, but it gave the smaller shift of Si–H in silicon the wrong sign. All are lines of O, C, Si, Ge or As, so no metal's line was checked, and none was measured at a lone defect in a bulk crystal. They are of the same bond at a surface, at an interface or in a film, where its strain, screening and charge differ. Our shift was too large in 13 of the 14 where our defect was charged (mostly O–H), and too small in 15 of the 22 where it was neutral. On 6 shifts between two forms of a guest, mostly in heavily doped or implanted samples, r²SCAN's mean miss was 2.55 eV (89%), with every sign right. Most of that miss is from two shifts in SiO₂ between forms of opposite charge, which it made about 2.5 times too large.", "known_error": "In our tests in r²SCAN, a cell about twice as large moved 35 shifts at 16 charged defects by a mean 0.02 eV (1.5% of their mean size) and at most 0.08, and 12 shifts at 6 neutral ones by a mean 0.04 eV (6%) and at most 0.15, at a deep defect in silicon. A cutoff of 600 eV with harder PAW files for the light elements moved 20 shifts by a mean 0.01 eV (0.7%). Like atoms' core levels in the perfect cells differ by up to 0.04 eV, and mostly by under 0.01, so a shift of under 0.1 eV means little. Searching 61 defects again, with three times the random moves, found a lower state at 7 of their 183 stable charges (4%).", "lines": [{"line": "Li 1s", "atom": "Li1", "which": "the defect's own Li", "neighbours_in_r²SCAN": "3 O at 1.92 Å and 6 Zn at 2.40 to 2.48 Å", "Bader_charge_in_r²SCAN_e": 0.84, "against": "the line of Li_Zn(-1) in the same crystal", "shift_eV": {"r²SCAN": 2.65, "HSE06": 2.71, "PBEsol": 2.38}, "agreement_between_methods": "The three methods agree on the sign. They span 0.33 eV, or 13% of their mean size.", "parts_in_r²SCAN_eV": {"initial_state": 3.06, "screening": -0.41}, "alignment_and_images_included_in_r²SCAN_eV": 0.79, "reference_sites_in_r²SCAN": [{"neighbours": "4 O at 1.97 to 1.98 Å", "Bader_charge_e": 0.86}]}, {"line": "O 1s", "atom": "O4", "which": "the O whose bonds the defect changes most, or one of several such, which is on or near a site of its own, 1.9 Å from the nearest part of the defect", "neighbours_in_r²SCAN": "1 Li at 1.92 Å and 4 Zn at 2.01 to 2.05 Å", "Bader_charge_in_r²SCAN_e": -1.32, "against": "the line of O in the perfect crystal", "shift_eV": {"r²SCAN": 0.58, "HSE06": 0.62, "PBEsol": 0.54}, "agreement_between_methods": "The three methods agree on the sign. They span 0.08 eV, or 14% of their mean size.", "parts_in_r²SCAN_eV": {"initial_state": 0.6, "screening": -0.02}, "alignment_and_images_included_in_r²SCAN_eV": 0.37, "reference_sites_in_r²SCAN": [{"neighbours": "4 Zn at 1.97 to 1.98 Å", "Bader_charge_e": -1.27}]}, {"line": "Zn 2p", "atom": "Zn5", "which": "the Zn whose bonds the defect changes most, or one of several such, which is on or near a site of its own, 2.4 Å from the nearest part of the defect", "neighbours_in_r²SCAN": "4 O at 1.90 to 2.05 Å and 1 Li at 2.40 Å", "Bader_charge_in_r²SCAN_e": 1.25, "against": "the line of Zn in the perfect crystal", "shift_eV": {"r²SCAN": 0.73, "HSE06": 0.74, "PBEsol": 0.69}, "agreement_between_methods": "The three methods agree on the sign. They span 0.05 eV, or 7% of their mean size.", "parts_in_r²SCAN_eV": {"initial_state": 0.81, "screening": -0.08}, "alignment_and_images_included_in_r²SCAN_eV": 0.36, "reference_sites_in_r²SCAN": [{"neighbours": "4 O at 1.97 to 1.98 Å", "Bader_charge_e": 1.27}]}], "structure_in_r²SCAN": {"shape": "One Li lies between the sites, with 3 O at 1.92 Å and 6 Zn at 2.40 to 2.48 Å.", "largest_force_eV_per_Å": 0.03, "triplet_above_the_closed_shell_at_this_structure_and_k_point_eV": 2.05, "nearest_and_most_shifted_atoms": {"columns": "atom, x, y and z (Å from the defect's middle), Bader charge (e), and initial-state shift (eV; Li 1s, O 1s and Zn 2p) from its own site in the perfect crystal, or for one of the defect's own atoms from its reference", "rows": ["Li1 0.000 0.000 0.000 +0.84 +3.06", "O2 0.001 1.777 0.732 -1.32 +0.60", "O3 -1.540 -0.887 0.733 -1.32 +0.60", "O4 1.540 -0.890 0.730 -1.32 +0.60", "Zn5 -1.741 -1.003 -1.309 +1.25 +0.81", "Zn6 0.003 2.012 -1.310 +1.25 +0.81", "Zn7 1.745 -1.005 -1.310 +1.25 +0.81", "Zn8 -0.001 -1.972 1.490 +1.25 +0.72", "Zn9 1.707 0.985 1.495 +1.25 +0.72", "Zn10 -1.707 0.989 1.499 +1.25 +0.72", "O11 0.001 -1.821 -1.783 -1.28 +0.53", "O12 -1.580 0.916 -1.786 -1.28 +0.53", "O13 1.582 0.913 -1.788 -1.28 +0.53", "O14 -3.260 1.880 0.778 -1.27 +0.39", "O15 3.260 1.880 0.779 -1.27 +0.40", "O16 0.003 -3.766 0.771 -1.27 +0.40"]}, "references": {"Li_Zn(-1)": "One Li lies on a 4-fold site of Zn, with 4 O at 1.97 to 1.98 Å."}, "primitive_cell_Å": ["3.2354 0.0000 0.0000", "-1.6177 2.8020 0.0000", "0.0000 0.0000 5.2115"], "supercell_matrix": [[2, 4, -1], [1, -3, -1], [-4, -3, -1]], "nearest_image_Å": 12.4}, "run_times": ["r²SCAN relaxation in VASP, with core levels and a triplet's single point, 2 runs (140 to 141 atoms): 739 to 1,133 s each on 16 vCPUs (AMD EPYC).", "r²SCAN relaxation of the perfect cell in VASP, with core levels (140 atoms): 606 s on 16 vCPUs (AMD EPYC).", "r²SCAN single point in VASP, and its Bader charges in critic2, 3 runs (140 to 141 atoms): 512 to 525 s each on 16 vCPUs (AMD EPYC).", "r²SCAN single points without a core hole and with each, in VASP, from a semilocal warm-up, 4 runs (140 to 141 atoms): 457 to 1,286 s each on 16 vCPUs (AMD EPYC, Intel Xeon).", "HSE06 single point without a core hole, in VASP, from a semilocal warm-up, 3 runs (140 to 141 atoms): 999 to 1,458 s each on 16 vCPUs (AMD EPYC, Intel Xeon).", "HSE06 single point with a core hole, in VASP, from a semilocal warm-up, 6 runs (140 to 141 atoms): 1,057 to 2,239 s each on 16 vCPUs (AMD EPYC, Intel Xeon).", "PBEsol single points without a core hole and with each, in VASP, from a semilocal warm-up, 4 runs (140 to 141 atoms): 369 to 1,356 s each on 16 vCPUs (AMD EPYC).", "PBEsol single point without a core hole, in VASP, from a semilocal warm-up (140 atoms): 241 s on 16 vCPUs (AMD EPYC)."]}